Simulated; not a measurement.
{"formula": "Y4CoPd", "space_group": "C2/c", "property": "relaxed structure and formation energy", "method": {"name": "r²SCAN", "program": "dft", "known_error": "On magnetic metals in our tests, it missed measured formation enthalpies by 0.08 eV per atom and volumes by 2% on average. Its competing phases and elements may have used any of our builds. Put on one zero, their energies agreed within 0.13 meV per atom in nine of ten, but about one magnetic run in fifty ended in another state."}, "notes": ["A learned potential took the relaxation's first steps, and DFT finished it. No distortion of lower symmetry was looked for, except any that an order of spins or orbitals brings, so the crystal may be unstable against one.", "The hull is built from a list of measured and predicted phases of these elements, in the same method. Most of those were relaxed by a learned potential and then loosely by DFT, which in a few left the potential's cell as it was.", "In our tests the cohesive energies of 22 transition metals missed by 0.4 eV per atom on average, and a compound carries its elements' errors in proportion.", "The states at the Fermi level are averaged over about 0.1 eV.", "A label such as Y1 counts that element's sites, in the structure's order.", "The formation energy is relative to hcp Y (ferromagnetic in r²SCAN, unlike the real metal; the moments lower that metal by about 40 meV per Y atom), ferromagnetic fcc Co (lower in r²SCAN than its usual form) and fcc Pd (ferromagnetic in r²SCAN, unlike the real metal; the moments lower that metal by about 10 meV per Pd atom).", "Our list of phases has no other structure of this formula, so none was compared.", "r²SCAN puts the magnetic metals Cr, Fe and Co too low in energy beside many of their compounds, so one that has been made can seem unstable, most of all where that element is among its competing phases. In our tests, the formation energies of CoSb, Co₂P, Zr₂Co, HfCo₂, FeGe, FeSi and Cr₃Si lay about 0.1 to 0.2 eV per atom above measured ones, but those of Pt's alloys with Cr or Fe (CrPt₃, FePt, FePt₃ and Fe₃Pt) lay about as far below.", "r²SCAN can give a metal moments that are too large, or that the real one lacks, and can choose the wrong order."], "structure": {"cell": {"a": 8.926, "b": 13.088, "c": 6.296, "beta": 123.49}, "sites": [["Y", "8f", 0.1237, 0.1745, 0.0982], ["Y", "8f", 0.2052, 0.4362, 0.2749], ["Co", "4e", 0, 0.9995, 0.25], ["Pd", "4e", 0, 0.6343, 0.25]], "relaxed_in": "r²SCAN", "before_relaxation": {"source": "a calculated one from the Alexandria database", "space_group": "C2/c", "cell": {"a": 8.844, "b": 13.253, "c": 6.196, "beta": 123.1}, "sites": [["Y", "8f", 0.1237, 0.1785, 0.0986], ["Y", "8f", 0.2117, 0.4385, 0.2862], ["Co", "4e", 0, 0.9977, 0.25], ["Pd", "4e", 0, 0.6355, 0.25]]}}, "values": {"formation_energy_eV_per_atom": -0.302, "energy_above_hull_meV_per_atom": 57, "cohesive_energy_eV_per_atom": 4.52, "band_gap_eV": 0.0, "states_at_fermi_level_per_eV_per_atom": 0.67, "unenhanced_sommerfeld_coefficient_mJ_per_K2_per_mol_of_atoms": 1.57, "density_g_per_cm3": 5.64, "volume_Å3_per_atom": 25.56, "magnetic_order": "antiferromagnetic", "kind_of_order_is_decided_in_this_method": true, "net_moment_μB_per_formula_unit": 0.0, "dimensions_of_bonding": 3, "is_polar": false, "nearest_neighbours_Å": {"Y–Co": 2.81, "Y–Pd": 2.91}, "neighbours": {"Y1": "2 Co at 2.92 Å, 2 Pd at 2.99 and 3.10 Å and 8 Y at 3.37 to 3.73 Å", "Y2": "2 Co at 2.81 and 2.84 Å, 2 Pd at 2.91 and 3.13 Å and 9 Y at 3.37 to 3.77 Å", "Co": "8 Y (2 at 2.81, 2 at 2.84 and 4 at 2.92 Å) and 2 Co at 3.15 Å", "Pd": "8 Y at 2.91 to 3.13 Å"}, "lowest_mixture_of_other_formulas": [{"formula": "Y3Pd", "space_group": "Pnma", "share_of_atoms": 0.667, "formation_energy_eV_per_atom": -0.481, "structure_is_from": "the Materials Project"}, {"formula": "YCo", "space_group": "R-3m", "share_of_atoms": 0.333, "formation_energy_eV_per_atom": -0.116, "structure_is_from": "the Materials Project"}], "energy_above_that_mixture_meV_per_atom": 57}, "run_times": {"relaxation_and_ground_state": ["The learned potential PET-OMat, first guess at the structure, which DFT may not use (12 atoms): 9 s on 4 vCPUs (AMD EPYC).", "r²SCAN single point (12 atoms, 36 k-points, spin-polarised): 54 s on 4 vCPUs (Intel Xeon).", "r²SCAN single point, 16 runs: from 15 s (12 atoms, 175 k-points, light settings) to 3.1 min (24 atoms, 160 k-points, spin-polarised) on 16 vCPUs, summing to 20 min.", "r²SCAN relaxation, 2 runs (spin-polarised, 6 steps): 58 s (12 atoms, 120 k-points) and 80 s (24 atoms, 60 k-points) on 16 vCPUs (Intel Xeon).", "r²SCAN single point with band energies (24 atoms, 160 k-points, bands at 130 k-points, spin-polarised): 4.5 min on 16 vCPUs (Intel Xeon).", "Together these used 7.3 vCPU-hours."]}}